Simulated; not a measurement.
{"formula": "Fe5Ga3", "space_group": "Cmmm", "property": "surface energy and work function", "of": {"face": "(1 1 0)", "termination": "half a plane of FeGa, with FeGa at 1.39 Å and 2 Fe at 2.71 Å beneath it as cut"}, "method": {"name": "r²SCAN on a slab", "program": "dft", "known_error": "In our r²SCAN tests on four faces of Fe and Ni, work functions were 0.25 to 1.0 eV too low, and Fe's mean surface energy matched measurement; other magnets' are untested."}, "notes": ["The slab was started in the crystal's magnetic order, and no other was tried at the face.", "The surface stress is rough: in our test on one face of a metal, it went from 0.8 to 1.9 N/m with the mesh and the thickness.", "The moments are sizes, for each element's outermost atoms, however deep those lie. Each is within a sphere whose radius is about 0.4 of its atom's shortest bond, so a change in that bond at the face changes the value by that alone.", "The cut leaves half of one plane on each side, and a face that ends in a whole plane can have very different values.", "The cut breaks 37.3 Fe–Ga (2.57 to 2.78 Å), 16.0 Fe–Fe (2.60 to 2.71 Å) and 10.6 Ga–Ga (2.68 Å) bonds per nm², for the two new faces together.", "The slab is bare and stoichiometric. A learned potential (PET-OMat) chose its cut and starting positions, from which r²SCAN relaxed it. A reconstruction may have been missed, and no other thickness was tried.", "The remaining notes are on the crystal's structure and ground state.", "r²SCAN puts the magnetic metals Cr, Fe and Co too low in energy beside many of their compounds, so one that has been made can seem unstable, most of all where that element is among its competing phases.", "r²SCAN can give a metal moments that are too large, or that the real one lacks, and can choose the wrong order."], "values": {"surface_energy_J_per_m2": 1.62, "work_function_eV": 4.5, "tensile_surface_stress_averaged_over_directions_N_per_m": 2.8, "outer_atoms_move_out_from_slab_middle_A": {"Ga": -0.02, "Fe": -0.26}, "moment_within_spheres_of_topmost_atoms_μB": {"Fe": 2.88}, "their_moment_within_spheres_in_the_crystal_μB": {"Fe": 2.78}}, "structure": {"cell": {"a": 7.571, "b": 7.738, "c": 3.471}, "sites": [["Fe", "2a", 0, 0, 0], ["Fe", "4e", 0.25, 0.25, 0], ["Fe", "4h", 0.2499, 0, 0.5], ["Ga", "2b", 0.5, 0, 0], ["Ga", "4j", 0, 0.2368, 0.5]], "relaxed_in": "r²SCAN", "starting_structure": "a calculated one from the Alexandria database", "slab": {"atoms": 48, "thickness_A": 16.2, "surface_cell": {"a": 5.41, "b": 6.94, "gamma": 90.0}}}, "ground_state": {"method": "r²SCAN", "program": "dft", "energy_above_hull_meV_per_atom": 27, "magnetic_order": "ferromagnetic"}, "notes_on_the_results": {"notes": ["Another cut of this face gives 1.72 J/m², as the mean of its two sides."]}, "run_times": {"this_property": ["The learned potential PET-OMat, first guess at the structure, which DFT may not use (8 atoms): 9 s on 4 vCPUs (AMD EPYC).", "The learned potential PET-OMat, screening and relaxations of candidate slabs, 3 runs (at most 96 atoms): from 38 s (1 face) to 3.1 min (12 faces) on 16 vCPUs (AMD EPYC), summing to 5.0 min.", "r²SCAN relaxation in a fixed cell (48 atoms, 35 k-points, spin-polarised, cell with vacuum, 5 steps): 9 s on one H100 GPU.", "r²SCAN relaxation in a fixed cell (48 atoms, 33 k-points, spin-polarised, cell with vacuum, 5 steps): 4.0 min on 16 vCPUs (AMD EPYC).", "r²SCAN single point, 3 runs (spin-polarised): from 67 s (16 atoms, 1,088 k-points) to 6.2 min (48 atoms, 64 k-points, cell with vacuum) on 16 vCPUs (AMD EPYC), summing to 12 min.", "r²SCAN single point, 2 runs (spin-polarised): 3.1 min (8 atoms, 1,920 k-points) and 4.6 min (24 atoms, 160 k-points, cell with vacuum) on 4 vCPUs (Intel Xeon).", "r²SCAN single point, 4 runs (spin-polarised): from 67 s (8 atoms, 2,176 k-points) to 4.6 min (24 atoms, 128 k-points, cell with vacuum) on 4 vCPUs, summing to 12 min.", "r²SCAN single point (48 atoms, 80 k-points, spin-polarised, cell with vacuum): 3.1 min on 16 vCPUs (AMD EPYC).", "r²SCAN relaxation in a fixed cell, 3 runs (spin-polarised, cell with vacuum, 5 steps): from 5 s (24 atoms, 55 k-points) to 7 s (24 atoms, 77 k-points) on one H100 GPU, summing to 19 s.", "Together these used 7.7 vCPU-hours and 28 s of an H100.", "These runs were for 5 cuts of its faces together."]}}